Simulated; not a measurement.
{"formula": "Ti2Ni9Ga", "space_group": "P4/mmm", "property": "plasma frequency and Fermi velocity", "method": {"name": "r²SCAN", "program": "The DFT code and BoltzTraP2 26.3.1", "known_error": "In our tests on 28 metals, its plasma frequencies missed the measured ones by 13% in the median and were mostly too high, most of all in the magnets Fe and FeSn, at 1.7 and 2.6 times the measured."}, "notes": ["BoltzTraP2 interpolated the bands from 6318 irreducible k-points. The sums over the Fermi surface are at 300 K, without spin–orbit coupling. The plasma frequency is Drude's, unscreened. All electrons are taken to have one mean free path λ, which isn't calculated. Correlations that make electrons heavier are left out.", "These are the figures of the magnetic order that is given, and can change much with that order."], "caution": "The crystal's structure or ground state is in some doubt; see the notes after the results.", "values": {"plasma_frequency_eV": 2.34, "rms_fermi_velocity_1e5_m_per_s": 2.33, "resistivity_times_mean_free_path_1e-16_ohm_m2": 27.5, "lowest_plasma_frequency_eV": 2.16, "highest_plasma_frequency_eV": 2.43, "resistivity_times_mean_free_path_along_best_axis_1e-16_ohm_m2": 24.9, "resistivity_times_mean_free_path_along_worst_axis_1e-16_ohm_m2": 34.5, "spin_polarisation_of_current_percent": -3}, "structure": {"cell": {"a": 3.565, "c": 10.634}, "sites": [["Ti", "2g", 0, 0, 0.33], ["Ni", "1c", 0.5, 0.5, 0], ["Ni", "2e", 0, 0.5, 0.5], ["Ni", "2h", 0.5, 0.5, 0.332], ["Ni", "4i", 0, 0.5, 0.1649], ["Ga", "1a", 0, 0, 0]], "relaxed_in": "r²SCAN", "starting_structure": "a calculated one from the Alexandria database"}, "ground_state": {"method": "r²SCAN", "program": "dft", "energy_above_hull_meV_per_atom": 1, "magnetic_order": "ferromagnetic", "kind_of_order_is_decided_in_this_method": false}, "notes_on_the_results": {"notes": ["The plasma frequency is 2.43 eV in the ab plane and 2.16 along c, with a root mean square of 2.34.", "The resistivity times λ is 24.9 × 10⁻¹⁶ Ω m² in the ab plane and 34.5 along c, with a harmonic mean of 27.5.", "The mean plasma frequency is 1.63 eV for the majority spin and 1.68 eV for the minority spin, which add in squares. In these sums the two spins have 0.05 and 0.38 states per eV and atom, with root-mean-square velocities of 4.63 and 1.79 × 10⁵ m/s. With one relaxation time, the current's spin polarisation is 3%, in favour of the minority spin.", "The remaining notes are on the crystal's structure and ground state.", "The magnetic order is undecided, since the lowest states are too close to rank with confidence. DFT often gives a metal weak moments that the real one lacks, so this one's may not be real."]}, "run_times": {"this_property": ["r²SCAN single point with band energies, 33 runs (12 atoms, 784 k-points, spin-polarised): from 18 s (bands at 60 k-points) to 51 s (bands at 320 k-points) on 16 vCPUs, summing to 18 min.", "BoltzTraP2, band interpolation and Boltzmann transport, 5 runs (12 atoms): from 5 s (20 bands, 60 irreducible k-points) to 62 s (21 bands, 2,356 irreducible k-points) on 4 vCPUs (AMD EPYC), summing to 94 s.", "BoltzTraP2, band interpolation and Boltzmann transport (12 atoms, 21 bands, 6,318 irreducible k-points): 6.3 min on 32 vCPUs (AMD EPYC).", "Together these used 8.2 vCPU-hours."]}}